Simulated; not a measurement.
{"fragment": "HI", "formula": "HI", "covered_by": "acac*, 4 in the cell, or 2.3 a nm²", "abbreviations": {"acac": "acetylacetonate, C5H7O2"}, "face": "Mo(110)", "about": "Part of a network of reactions for the thermal atomic layer deposition of Mo on itself. The slab was cut from the crystal at rev-vdW-DF2's lattice (a = 3.149 Å), and is 6.7 Å thick, with its lowest 50% of atoms held. In rev-vdW-DF2's tests of this slab with Cl, CO and an adatom, a finer k-mesh than the energies' moved an energy of adsorption by up to 0.03 eV (1.5%), a wider cell (where the site was the same) by 0.02 eV (0.8%), and more held layers by 0.02 eV (0.9%), where the percentages are of those energies' mean size. ", "method": "Plane-wave PAW DFT in our DFT code. rev-vdW-DF2 made the structures and vibrations, from starts that learned potentials proposed, and r²SCAN+rVV10, optB88-vdW and RPBE are single points on those structures. optB88-vdW is close kin to rev-vdW-DF2, so their agreement shows little. RPBE has no dispersion, so it binds large fragments too weakly, to the slab and to each other. A star marks what is adsorbed. Energies are electronic, with no zero-point energy unless they say so. PET-MAD ran with D3 dispersion. The slab is Mo100, with its lowest 50 atoms held, in a cell of 1.75 nm² by 25 Å, with a dipole correction. Its k-mesh is 2×2 shifted for structures and 3×3 for energies, which are extrapolated from a Gaussian smearing of 0.2 eV. Each energy had a search for lower electronic states. rev-vdW-DF2's also tested for a magnet, and the other methods have spin only where it found one. In a bond or a structure the slab's atoms are marked (s) and the layer's (l), and z is from the slab's highest atom under the layer alone. Atoms count as bonded within 1.22 times the sum of their covalent radii plus 0.1 Å, and hollows of different stacking aren't told apart. Wavenumbers are with the slab held still, so by the reduced mass the stretch of a bond to one of its atoms is too low, by up to about half where that atom is much the lighter. The layer is held still too, so the stretch of a heavy atom's bond to one of its light atoms can be several times too low. The layer's copies are spectators, and whatever the equation names is added to them. Every structure has that same count, which stay whole on the slab but are arranged anew, and its energy is taken against the layer alone, as its own search arranged it, which needn't be the lowest way. What is added can squeeze the spectators into the rest of a small cell, which can cost more than on a wide face at this coverage. Only a metal atom that is added, bare or in a complex, may bond to spectators, and not if one of its ligands is their like. Any other bond to one counts as another species, and so as another step. Whether such a layer would form, or last at a process's temperature, isn't tested here.", "the_layer_alone_in_rev-vdW-DF2": {"copies_by_their_bonds": {"C to 1 Mo (×2); C to 2 Mo; O to 2 Mo (×2)": 3, "C to 2 Mo (×3); O to 2 Mo; O to 3 Mo": 1}}, "known_errors": ["Against 9 binding energies of H, O and small molecules on Ru, Rh and Ir, derived from measurements, the mean absolute error was 0.33 eV (29% of the mean size) in rev-vdW-DF2, 0.49 (43%) in r²SCAN+rVV10, 0.33 (29%) in optB88-vdW and 0.29 (25%) in RPBE. In rev-vdW-DF2, all of them were too strong. RPBE's error is mostly that of NH₃ and two alkanes, which it binds too weakly or not at all. In rev-vdW-DF2, 7 differences between them of over 0.2 eV (0.61 on average) were 25% off, and 100% had the right sign. So rev-vdW-DF2 missed our pass mark (0.2 eV and 25%, with differences under 50% off and 85% right in sign). Trends between faces are barely tested. No measured case had a halogen, a precursor or a large ligand, or was on Mo or a compound.", "That check is of clean faces. Among spectators only two values were checked, water's binding among O on Ru and CO's barrier to burning among O on Rh (with 0.44 of a layer, against the measured 0.5), and the mean absolute error was 0.18 eV (20% of the mean size) in rev-vdW-DF2, 0.33 (37%) in r²SCAN+rVV10, 0.18 (21%) in optB88-vdW and 0.27 (30%) in RPBE. These are too few for a pass.", "A lower arrangement may exist. A fragment that is no step's reactant has seldom had such a start.", "Of 161 random states and tops on covered faces, a search twice as long from another seed found one lower by over 0.1 eV for 29 (18%), by 1.12 eV at most, and only a higher one for 25. It found one for 1 of the 2 that had none.", "In 14 random cases with no spin in the narrower cells, VASP's r²SCAN+rVV10 gave the saddles' heights over their two ends within 0.008 eV of this program's on average (1.0% of their mean size), and 0.04 eV at worst."], "search": "The learned potential PET-MAD relaxed 73 starts, and then 32 changes to the lowest. Some were set aside, as it broke up (21 starts); it bonded to a spectator (8 starts). Another learned potential relaxed the lowest again. DFT relaxed 4 of the proposed structures.", "reaction": "HI(g) → HI*", "its_energy_eV": {"covered": {"rev-vdW-DF2": -0.48, "r²SCAN+rVV10": -0.52, "optB88-vdW": -0.51, "RPBE": 0.35, "range": "0.87 eV, 187% of their mean size (0.04 eV without RPBE)", "signs": "differ, but only by RPBE's"}, "clean": {"rev-vdW-DF2": -0.91, "r²SCAN+rVV10": -1.01, "optB88-vdW": -0.89, "RPBE": -0.32}}, "rise_from_the_clean_face_eV": {"rev-vdW-DF2": 0.43, "r²SCAN+rVV10": 0.49, "optB88-vdW": 0.38, "RPBE": 0.67, "range": "0.29 eV, 59% of their mean size (0.11 eV without RPBE)", "signs": "agree"}, "in_rev-vdW-DF2": {"bonded": "I to 1 Mo", "bonded_on_the_clean_face": "I to 2 Mo", "bonds_to_the_slab_Å": {"I1–Mo(s)": [2.89]}, "own_bonds_Å": {"I1–H2": 1.71}, "bader_charge_e": -0.08, "bader_charges_e": {"I1": 0.04, "H2": -0.12}, "work_function_eV": {"the_layer_alone": 3.74, "with_it": 3.72}, "wavenumbers_cm-1": "41 68 71 219 412 1644", "to_the_nearest_spectators_Å": ["I1–H(l) 2.64", "I1–H(l) 2.70", "I1–H(l) 3.33"], "structure_Å": "I1 0.00 0.00 2.77; H2 -1.22 -0.59 3.82; Mo(s) -0.41 -0.41 -0.06; H(l) 0.63 2.44 1.98; H(l) -0.99 -2.51 2.64; H(l) -3.02 1.35 3.14"}, "notes": ["Some of the clean face's values are from a cell of another width."], "doubts": ["Some of these results are doubtful; see the notes after them."], "notes_on_the_results": {"doubts": ["In rev-vdW-DF2 1 of 5 starts of HI* on the clean face didn't stay as they were. The lowest of those became H* + I*, 2.49 eV below the given state, which may be short-lived."]}, "run_times": ["a search for a fragment's layers with the learned potential PET-MAD (212 atoms): 4,289 s on 16 vCPUs (AMD EPYC).", "anneals by molecular dynamics, and relaxations with a learned potential, and not DFT (156 atoms): 136 s on one shared H100.", "relaxations with a learned potential, and not DFT, 2 runs (156 to 158 atoms): 2 to 3 s each on one shared H100.", "rev-vdW-DF2 relaxation of a slab in our DFT code, 8 runs (156 to 158 atoms): 378 to 1,094 s each on 16 vCPUs (AMD EPYC, Intel Xeon).", "a run of our DFT code that needed more memory, 3 runs (156 to 158 atoms): 223 to 345 s each on 16 vCPUs (AMD EPYC).", "rev-vdW-DF2 single point on a slab in our DFT code, with a search for lower electronic states, 3 runs (156 to 158 atoms): 426 to 501 s each on 32 vCPUs (AMD EPYC, Intel Xeon).", "a search for a fragment's poses with the learned potential PET-MAD (102 atoms): 227 s on 16 vCPUs (Intel Xeon).", "a search for a fragment's poses among spectators with the learned potential PET-MAD (158 atoms): 1,394 s on 16 vCPUs (Intel Xeon).", "r²SCAN+rVV10 single point on a slab in our DFT code, with a search for lower electronic states, 2 runs (156 to 158 atoms): 420 to 1,309 s each on 16 vCPUs (AMD EPYC, Intel Xeon).", "optB88-vdW single point on a slab in our DFT code, with a search for lower electronic states, 2 runs (156 to 158 atoms): 179 to 240 s each on 16 vCPUs (AMD EPYC).", "RPBE single point on a slab in our DFT code, with a search for lower electronic states, 2 runs (156 to 158 atoms): 149 to 253 s each on 16 vCPUs (AMD EPYC, Intel Xeon).", "rev-vdW-DF2 single point on a slab in our DFT code, with a search for lower electronic states (156 atoms): 78 s on 16 vCPUs (AMD EPYC).", "rev-vdW-DF2 force constants of an adsorbate by finite differences in our DFT code (158 atoms): 444 s on 16 vCPUs (AMD EPYC)."]}